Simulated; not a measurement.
{"formula": "ZnSiAsP", "space_group": "I2_12_12_1", "property": "Seebeck coefficient against doping and temperature", "of": {"carriers": "holes"}, "method": {"name": "Boltzmann equation at a constant relaxation time, on HSE06's bands with spin–orbit coupling, as our own script fitted them to its levels and r²SCAN's", "program": "The DFT code and BoltzTraP2 26.3.1"}, "notes": ["BoltzTraP2 interpolated the bands from 476 k-points that symmetry leaves distinct, and misses further points near the edges by about 1 meV.", "Each mass is that of one parabolic band with as many holes and the same conductivity or Seebeck coefficient.", "The values without an axis are for grains of all orientations side by side.", "While one sign of carrier conducts, the coefficient depends on how the relaxation time changes with energy, and not on its length. The second set of values has scattering in proportion to the density of states, which in doped crystals missed measurements by more, nearly always falling short, and sometimes had the wrong sign.", "Doping only moves the Fermi level in the static crystal's bands, which is crude at 10²¹ per cm³. Phonon drag and polarons are left out, and whether the crystal can be so doped or so heated isn't calculated.", "The remaining notes are on the crystal's structure and ground state.", "The gap in r²SCAN is typically 20 to 30% too narrow, by our tests."], "caution": "Some of these results are doubtful; see the notes after them.", "structure": {"cell": {"a": 5.471, "b": 5.509, "c": 10.694}, "sites": [["Zn", "4c", 0, 0.25, 0.1175], ["Si", "4c", 0, 0.25, 0.6213], ["As", "4a", 0.26, 0, 0.25], ["P", "4b", 0.25, 0.5197, 0]], "relaxed_in": "r²SCAN", "starting_structure": "a calculated one from the Materials Project"}, "values": {"net_doping_per_cm3": [1e+18, 1e+19, 1e+20, 1e+21], "seebeck_coefficient_microvolt_per_K": {"300 K": [450, 268, 130, 50], "600 K": [596, 401, 222, 94], "900 K": [674, 477, 287, 131]}, "seebeck_coefficient_with_scattering_by_density_of_states_microvolt_per_K": {"300 K": [321, 149, 59, 22], "600 K": [469, 277, 124, 39], "900 K": [555, 359, 181, 59]}, "seebeck_coefficient_by_axis_microvolt_per_K": {"a": {"300 K": [455, 271, 127, 49], "600 K": [594, 398, 219, 93], "900 K": [671, 474, 284, 131]}, "b": {"300 K": [459, 274, 130, 51], "600 K": [600, 404, 225, 97], "900 K": [678, 481, 291, 135]}, "c": {"300 K": [439, 262, 133, 49], "600 K": [595, 400, 223, 92], "900 K": [673, 476, 286, 128]}}, "conductivity_over_relaxation_time_1e18_per_ohm_m_s": {"300 K": [0.062, 0.6, 5.6, 49], "600 K": [0.055, 0.55, 5.3, 47], "900 K": [0.051, 0.51, 5.0, 45]}, "conductivity_over_relaxation_time_by_axis_1e18_per_ohm_m_s": {"a": {"300 K": [0.063, 0.61, 5.7, 47], "600 K": [0.056, 0.56, 5.3, 46], "900 K": [0.051, 0.51, 5.0, 44]}, "b": {"300 K": [0.056, 0.55, 5.2, 47], "600 K": [0.051, 0.51, 5.0, 46], "900 K": [0.048, 0.48, 4.8, 44]}, "c": {"300 K": [0.068, 0.64, 5.8, 52], "600 K": [0.059, 0.58, 5.6, 50], "900 K": [0.054, 0.54, 5.3, 47]}}, "undoped_seebeck_coefficient_microvolt_per_K": {"900 K": -86}, "undoped_seebeck_coefficient_with_scattering_by_density_of_states_microvolt_per_K": {"900 K": -292}, "undoped_seebeck_coefficient_by_axis_microvolt_per_K": {"a": {"900 K": 141}, "b": {"900 K": -123}, "c": {"900 K": -210}}, "undoped_conductivity_over_relaxation_time_1e18_per_ohm_m_s": {"900 K": 0.00012}, "undoped_conductivity_over_relaxation_time_by_axis_1e18_per_ohm_m_s": {"a": {"900 K": 0.0001}, "b": {"900 K": 0.00012}, "c": {"900 K": 0.00015}}, "undoped_carriers_of_each_sign_per_cm3": {"900 K": 1100000000000000.0}, "fermi_level_below_the_valence_band_top_eV": {"300 K": [-0.05, 0.01, 0.1, 0.31], "600 K": [-0.19, -0.07, 0.07, 0.29], "900 K": [-0.36, -0.18, 0.01, 0.27]}, "conductivity_mass_in_electron_masses": {"300 K": [0.45, 0.47, 0.5, 0.58], "600 K": [0.51, 0.51, 0.53, 0.6], "900 K": [0.55, 0.55, 0.56, 0.63]}, "seebeck_mass_in_electron_masses": {"300 K": [0.71, 0.79, 1.1, 1.7], "600 K": [1.1, 1.1, 1.3, 1.7], "900 K": [1.4, 1.4, 1.4, 1.7]}, "highest_power_factor_over_relaxation_time_1e10_W_per_m_K2_s": {"300 K": 12, "600 K": 41, "900 K": 77}, "doping_at_that_power_factor_per_cm3": {"300 K": 9e+20, "600 K": 1e+21, "900 K": 1e+21}, "seebeck_coefficient_at_that_power_factor_microvolt_per_K": {"300 K": 54, "600 K": 95, "900 K": 131}, "with_a_coefficient_of_at_least_100_microvolt_per_K": {"highest_power_factor_over_relaxation_time_1e10_W_per_m_K2_s": {"300 K": 11, "600 K": 41}, "doping_at_that_power_factor_per_cm3": {"300 K": 2e+20, "600 K": 9e+20}, "seebeck_coefficient_at_that_power_factor_microvolt_per_K": {"300 K": 100, "600 K": 100}}, "gap_of_these_bands_eV": 1.77}, "ground_state": {"method": "r²SCAN", "program": "dft", "energy_above_hull_meV_per_atom": 8, "magnetic_order": "none"}, "notes_on_the_results": {"notes": ["The bands are r²SCAN's, corrected by a fit to HSE06's own levels at 57 k-points. Near the edges the fit misses a point that is left out of it by about 3 meV, on average.", "The bands have a gap of 1.77 eV, against a gap of 1.38 eV in r²SCAN with spin–orbit coupling.", "Within 0.3 eV of their top, the valence bands have maxima at Γ (one valley), at Γ (one valley, 0.06 eV lower) and at Γ (one valley, 0.25 eV lower).", "The undoped values hang on the gap, and the coefficient above all on the assumption that electrons and holes have the same relaxation time. At 900 K they hold only for a perfect crystal, since a real one's defects can outnumber so few carriers. At 900 K the coefficient can be tens of μV/K off, since the sums count no state over 18 kT from the Fermi level. At 300 and 600 K the gap is too wide for the sums to give them.", "The highest power factor is sought among the dopings of 10¹⁷ to 10²¹ per cm³ that give the coefficient the carriers' own sign, and leave the Fermi level within 0.5 eV of the gap. At 900 K it is still rising at one of those limits. At 300 and 600 K its coefficient is under 100 μV/K in size, so the carriers' own conduction of heat would leave a poor thermoelectric."], "on_the_method": {"known_error": "In our only tests with gaps over 1 eV in r²SCAN, on three oxides and TiCoSb, whose gaps reach 2.2 eV, it fell short of all 14 measured coefficients, typically by a third."}}, "run_times": {"this_property": ["r²SCAN+SOC single point with band energies, 6 runs (8 atoms, 72 k-points): from 14 s (bands at 22 k-points) to 36 s (bands at 128 k-points) on 16 vCPUs, summing to 2.6 min.", "r²SCAN+SOC single point with band energies, 3 runs (8 atoms, 72 k-points): from 19 s (bands at 4 k-points) to 31 s (bands at 11 k-points) on 4 vCPUs (AMD EPYC), summing to 72 s.", "Gaussian-process model of a hybrid's correction to the bands, 3 runs: 2 s each on 4 vCPUs (AMD EPYC), summing to 6 s.", "HSE06+SOC single point with band energies, 2 runs (8 atoms, 32 k-points, light settings): 2.9 min (bands at 20 k-points) and 3.5 min (bands at 26 k-points) on 16 vCPUs (AMD EPYC).", "BoltzTraP2, band interpolation and Boltzmann transport (8 atoms, 16 bands, 476 irreducible k-points): 22 s on 4 vCPUs (AMD EPYC).", "BoltzTraP2, band interpolation and search for valleys (8 atoms, 16 bands, 476 irreducible k-points): 19 s on 4 vCPUs (AMD EPYC).", "Together these used 2.5 vCPU-hours."]}}